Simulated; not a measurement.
{"defect": "F in place of O", "place": "1.9 Å from the electrode's outer plane at interface 1", "stack": "amorphous HfO₂ between TiN(001) electrodes with 5.2 more O per nm²", "series": ["F in place of O, in a stack of amorphous HfO₂ between TiN(001) electrodes with 5.2 more O per nm², by its depth", "Impurities in place of O at interface 1, in a stack of amorphous HfO₂ between TiN(001) electrodes with 5.2 more O per nm², by the element", "F in place of O at the interface, for amorphous HfO₂ between electrodes, by the electrode"], "model": "The clean cell has 301 atoms and an area of 116 Å², with sides of 10.8 and 10.8 Å. It repeats the electrode and the oxide with no vacuum, so it's a shorted capacitor with two interfaces, whose outer planes of metal are 20.0 Å apart. The electrode is 5 atomic planes of rock-salt TiN(001). It has r²SCAN's lattice. The oxide has 6 O atoms beyond its formula for each interface. So thin a glass lies partly in layers along the electrodes. In r²SCAN this glass's bands lie about 0.3 eV higher in its middle than near its faces, which a charged defect feels, and which the given edges average out. The learned potential PET-MAD melted the oxide and cooled it over 19 ps to its bulk's density, with springs that kept the electrode whole and the layers from mixing. r²SCAN took the lowest of 3 such stacks, tried 14 local disturbances on it (none of the last round lowered it by over 0.06 eV), and relaxed its atoms and period. It is one model, and a real interface has many structures. A barrier comes from a straight line through the oxide's inner potentials, extended towards the metal, though in a glass they can bend. ", "method": "Plane-wave PAW DFT, with waves that fade out about a cutoff of 510 eV and end at 561, a shifted 2×2×1 k-mesh and 0.2 eV of Gaussian smearing, extrapolated to none. The meta-GGA r²SCAN relaxed all the atoms. The screened hybrid HSE06, the meta-GGA LAK and the GGA PBEsol are single points on its structures. Each functional's last run had a search for lower electronic states, and a free spin unless a note says otherwise. A hybrid gives the oxide the widest gap of these, and is the least suited to the metal. The learned potential PET-MAD relaxed 13 starts at this site. r²SCAN relaxed 3 of the resulting forms. Before r²SCAN's lowest form was chosen, another learned potential relaxed 64 distortions of the best so far, which gave no new form to try. The lattice is the clean stack's. Every formation energy includes r²SCAN's step to a 4×4×1 mesh, which is +0.08 eV. The oxide's band edges are its bulk's in the same functional, lined up by the potential at its inner atoms. A glass's lie in the tails of its bands. The cell is neutral, so any charge on the defect comes from the electrodes, whose Fermi level sets it. Every value is for this cell's 8.6 × 10¹³ defects per cm², with no correction to a lone defect. Inside the oxide that density favours smaller charges, lowers a positive defect's levels and raises a negative one's. No value has vibrations or temperature.", "known_errors": "Against 10 measured barriers for electrons, in stacks with stoichiometric interfaces, HSE06 was 1.34 eV off on average (42% of their size), mostly too low. That failed our check, as it did no better between like cases than predicting no change. Against 8 measured barriers for electrons, in stacks with oxidised interfaces, HSE06 was 0.80 eV off on average (25% of their size), mostly too low. That failed our check, as it did no better between like cases than predicting no change. A defect's shift of the barrier had the measured sign in 9 of 9 cases in HSE06, as a median over sites, though 7 of those medians were under 0.1 eV. No formation energy or size of a shift was checked. Where this model's barriers differ from a real gate's, a defect inside the oxide can take another charge there, and its energy differs by about its charge times that. In r²SCAN, doubling the cell's area (at one k-point) lowered the formation energies of charged defects inside the oxide by 0.07 to 0.21 eV in HfO₂ (four cases, averaging 3.5% of their mean size) and by 0.4 to 0.5 eV in SiO₂ (three, 23%). It moved two in amorphous Al₂O₃ by −0.1 and +0.7 eV, the second of which had rebuilt the small cell's glass, and two at an interface by up to 0.06 eV. A harder search, from other random starts, agreed within 0.02 eV in 22 of 23 sampled cases, and lowered one O vacancy in a glass by 1.4 eV (23%). Both used only PET-MAD. Further starts from another learned potential lowered 5 of 50 cases by over 0.1 eV, by a median of 0.4 eV (19%) and up to 4.8, and the method says whether this case had those. No search annealed, so a lower form can still be missed, above all in a glass.", "conventions": "A formation energy exchanges atoms with F₂ molecules and O₂ molecules. Edges and peaks count from the Fermi level, and the near atoms' places from the defect, with z rising through the oxide from interface 1 to 2. The barrier runs from the Fermi level to the oxide's conduction edge. The bands' shift fades towards a far electrode because the two are shorted. The barrier's shift follows that of the bands back to the nearer interface, and a positive one raises the electrode's effective work function. A peak is one in the density of Kohn–Sham states on the oxide's atoms near the defect, between −5 and +2.8 eV, and isn't a charge transition level. An orbital of both spins that lay wholly on those atoms would count as two states.", "the_site_in_the_clean_stack_in_r²SCAN": [{"atom": "O287", "bonds_angstrom": ["Ti 1.73", "Hf 2.22"], "bader_charge": -1.1}], "formation_energy_eV": {"HSE06": -1.11, "LAK": -1.02, "r²SCAN": -1.05, "PBEsol": -1.04}, "shift_of_that_barrier_eV": {"HSE06": -0.11, "LAK": -0.1, "r²SCAN": -0.1, "PBEsol": -0.09}, "agreement_of_the_functionals": {"formation_energy": "the same sign in all, with a spread of 0.09 eV, or 9% of its mean size", "shift_of_the_barrier": "the same sign in all, with a spread of 0.02 eV, or 20% of its mean size"}, "relaxed_structure": {"r²SCAN": {"bonds_angstrom": {"F302": {"Ti129": 1.92, "Hf199": 2.61}}, "largest_move_of_a_host_atom_angstrom": {"within 5 Å": 0.35, "beyond": 0.06}, "near_atoms_angstrom": {"F302": [0.0, 0.0, 0.0], "Ti129": [0.05, -0.19, -1.91], "Hf199": [-0.5, 2.12, 1.44], "O294": [-2.24, 1.43, 0.13], "O188": [1.42, 2.37, 0.06], "N122": [-0.36, 1.88, -2.08], "N121": [2.14, 0.2, -2.01], "N111": [-1.98, -0.6, -2.1], "O212": [0.35, -1.77], "N127": [0.47, -2.29, -2.08], "O192": [2.21, -2.27, 0.02], "O209": [-1.64, 0.84, 2.59], "O220": [-1.52, -2.84, -0.09], "O145": [0.78, 1.16, 2.99], "Ti125": [1.71, 2.25, -1.73], "Ti116": [-2.39, 1.49, -1.76], "Hf164": [0.21, -3.19, 1.0]}}}, "electrons": {"HSE06": {"those_edges_as_the_layer_of_defects_shifts_them_eV": {"valence": -2.86, "conduction": 2.69}, "peaks_that_it_adds_in_that_gap": "none found", "bader_electrons_gained_by_the_electrode": 0.28, "bader_charges": {"F302": -0.77, "Ti129": 2.12, "Hf199": 2.81}, "their_changes_from_the_clean_stack": {"Ti129": 0.01, "Hf199": -0.01}, "spin_on_the_near_atoms_muB": 0.0, "shift_of_the_oxide's_bands_eV_by_distance_from_that_interface": {"5 Å": -0.08, "8 Å": -0.08, "10 Å": -0.07, "13 Å": -0.06, "16 Å": -0.04}}, "LAK": {"those_edges_as_the_layer_of_defects_shifts_them_eV": {"valence": -2.23, "conduction": 2.36}, "peaks_that_it_adds_in_that_gap": "none found", "bader_electrons_gained_by_the_electrode": 0.28, "bader_charges": {"F302": -0.77, "Ti129": 2.12, "Hf199": 2.8}, "their_changes_from_the_clean_stack": {"Ti129": 0.01, "Hf199": -0.01}, "spin_on_the_near_atoms_muB": 0.0, "shift_of_the_oxide's_bands_eV_by_distance_from_that_interface": {"5 Å": -0.07, "8 Å": -0.08, "10 Å": -0.07, "13 Å": -0.06, "16 Å": -0.04}}, "r²SCAN": {"those_edges_as_the_layer_of_defects_shifts_them_eV": {"valence": -2.14, "conduction": 2.3}, "peaks_that_it_adds_in_that_gap": "none found", "bader_electrons_gained_by_the_electrode": 0.28, "bader_charges": {"F302": -0.75, "Hf199": 2.76}, "their_changes_from_the_clean_stack": {"Ti129": 0.01, "Hf199": -0.01}, "spin_on_the_near_atoms_muB": 0.0, "shift_of_the_oxide's_bands_eV_by_distance_from_that_interface": {"5 Å": -0.07, "8 Å": -0.08, "10 Å": -0.07, "13 Å": -0.06, "16 Å": -0.04}}, "PBEsol": {"those_edges_as_the_layer_of_defects_shifts_them_eV": {"valence": -1.88, "conduction": 2.01}, "peaks_that_it_adds_in_that_gap": "none found", "bader_electrons_gained_by_the_electrode": 0.25, "bader_charges": {"F302": -0.72, "Ti129": 1.95, "Hf199": 2.64}, "their_changes_from_the_clean_stack": {"Ti129": 0.01, "Hf199": 0.0}, "spin_on_the_near_atoms_muB": 0.0, "shift_of_the_oxide's_bands_eV_by_distance_from_that_interface": {"5 Å": -0.07, "8 Å": -0.07, "10 Å": -0.06, "13 Å": -0.05, "16 Å": -0.04}}}, "run_times": ["search of the defect's forms with the learned potential PET-MAD (301 atoms): 210 s on 16 vCPUs (AMD EPYC).", "relaxation with r²SCAN, 4 runs (301 atoms): 154 to 619 s each on 16 vCPUs (AMD EPYC).", "single point with r²SCAN, 4 runs (301 atoms): 286 to 1,263 s each on 32 vCPUs (AMD EPYC).", "relaxations with a learned potential, and not DFT (301 atoms): 8 s on one shared H100.", "single point with HSE06, 2 runs (301 atoms): 254 to 264 s each on one H200.", "single point with LAK, 2 runs (301 atoms): 704 to 1,060 s each on 32 vCPUs (AMD EPYC).", "single point with PBEsol, 2 runs (301 atoms): 614 to 631 s each on 32 vCPUs (AMD EPYC)."]}